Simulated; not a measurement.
{"formula": "SrCu(SO4)2", "space_group": "P-1", "property": "magnetic ordering temperature, exchange couplings and magnons", "method": {"name": "r²SCAN+U (U = 3 eV on Cu) fit to collinear orders' energies, with a classical Monte Carlo", "program": "The DFT code and UppASD 6.0.2", "known_error": "Our tests had too few crystals with such spins to give its error."}, "notes": ["The couplings are from the energies of collinear orders, with the relaxed crystal held. 17 runs were made, in cells of up to 48 atoms. The k-meshes have 18 to 40 points.", "Without a U, this fit gave KCuF₃ five times its measured temperature, so with spins on Cu its temperatures may be far too high.", "The Curie–Weiss temperature is much rougher than an ordering temperature, and can have the wrong sign where couplings compete.", "A coupling's neighbours are the number of such pairs that an atom of its first site has, on average.", "With the same couplings, quantum spins S would have mean-field and Curie–Weiss temperatures (S + 1)/S times as large as these classical ones.", "With a U the couplings and magnons may still be too strong. Classical spins order too low, which can hide that in the temperature.", "The remaining notes are on the crystal's structure and ground state.", "In our tests on ten oxides and oxychlorides of divalent Cu, the gap in r²SCAN with a U missed measured ones by 0.4 eV on average, and was from 1.0 too narrow to 0.4 too wide.", "r²SCAN+U can choose the wrong magnetic order, or give one to a crystal that really has none.", "With a U, an order of the d orbitals can distort a crystal far more than it really does."], "caution": "Some of these results are doubtful; see the notes after them.", "structure": {"cell": {"a": 4.7, "b": 4.783, "c": 7.58, "alpha": 87.65, "beta": 72.12, "gamma": 61.44}, "sites": [["Sr", "1a", 0, 0, 0], ["Cu", "1g", 0, 0.5, 0.5], ["S", "2i", 0.4883, 0.2605, 0.7395], ["O", "2i", 0.1726, 0.7522, 0.3262], ["O", "2i", 0.2359, 0.5297, 0.6696], ["O", "2i", 0.3614, 0.328, 0.9467], ["O", "2i", 0.4811, 0.047, 0.3113]], "relaxed_in": "r²SCAN+U (U = 3 eV on Cu)", "starting_structure": "a calculated one from the Alexandria database"}, "values": {"neel_temperature_K": 0.66, "mean_field_temperature_K": 2.3, "curie_weiss_temperature_K": -2.1, "model_keeps_the_order": true, "magnon_bandwidth_meV": 1.2, "fastest_magnon_speed_km_per_s": 0.8, "mean_spins_with_what_they_induce_μB": {"Cu": 1.0}, "chief_couplings": [{"pair": "Cu–Cu", "distance_Å": 4.7, "neighbours": 2, "spins": "opposed", "J_meV": -0.27}, {"pair": "Cu–Cu", "distance_Å": 4.78, "neighbours": 2, "spins": "parallel", "J_meV": 0.01}, {"pair": "Cu–Cu", "distance_Å": 4.85, "neighbours": 2, "spins": "opposed", "J_meV": -0.02}]}, "ground_state": {"method": "r²SCAN+U", "program": "dft", "energy_above_hull_meV_per_atom": 38, "magnetic_order": "antiferromagnetic"}, "notes_on_the_results": {"notes": ["They are fitted to E = −Σ J e·e over pairs of unit vectors, so a positive J favours parallel spins. There are 7 couplings, out to 8.3 Å, which take in those of longer bonds. Of the couplings, 4 are too small to tell from none, and taken as none. The fit has no separate term for one bond within that reach, at 8.15 Å, so its coupling is either missing or taken in by others. The fit misses the energies by 0.01 meV per spin, where those energies span 0.59 meV per spin.", "All of one atom's couplings add up to: Cu +0.60 meV. In such a sum each counts as positive where it favours this order. In the model, parallel spins lie 0.58 meV per spin above this order, with the structure held.", "In the model this order is stable against every small turn, so no spiral, canting or other order lies lower.", "In one direction its order has next to no stiffness, since its layers or chains are hardly coupled or since couplings cancel, and a lone layer or chain of such spins never quite orders. So the Monte Carlo's figure is only an estimate: the temperature at which the order spreads across the finite sample that was simulated, or across one of its layers. Whether and where the real crystal orders would depend on its anisotropy and on quantum fluctuations, which are left out.", "The magnons are from linear spin-wave theory without anisotropy. The long waves' speed in the slowest direction couldn't be settled.", "The remaining notes are on the crystal's structure and ground state.", "The crystal's relaxation began in space group R-3 with 12 atoms in the primitive cell, and didn't keep that symmetry."]}, "run_times": {"this_property": ["r²SCAN+U single point, 17 runs (spin-polarised): from 10 s (24 atoms, 40 k-points) to 38 s (48 atoms, 3×3×3 k-mesh) on 16 vCPUs (AMD EPYC), summing to 6.4 min.", "UppASD, classical Heisenberg Monte Carlo temperature scan with the model's ground state and spin waves (2 spins and 6 couplings per cell, supercells of some thousands of spins): 27 s on 16 vCPUs (AMD EPYC).", "Together these used 1.8 vCPU-hours."]}}